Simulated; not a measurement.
{"formula": "BiFe(AsO4)2", "space_group": "I-4m2", "property": "effective masses", "method": {"name": "r²SCAN+U without spin–orbit coupling or phonons, as the bare bands' conductivity masses, averaged over each edge's carriers at 300 K", "program": "The DFT code and BoltzTraP2 26.3.1"}, "notes": ["A carrier's mass is the harmonic mean over directions.", "The distance to the next band is the least at one k-point, among the states within 0.1 eV of the edge.", "The masses are averaged over magnetic domains.", "Spin–orbit coupling on its heavy atoms can change the masses markedly.", "The moments are held in their order, which a real crystal may have lost at 300 K. Another order, even of nearly the same energy, can halve or double a heavy mass.", "These masses can depend strongly on the U, and with the same U two codes differed by a quarter in one of our tests. Real carriers in such a crystal may hop as small polarons, which are left out.", "The remaining notes are on the crystal's structure and ground state.", "In our tests on oxides, the gap in r²SCAN with a U missed measured ones by 0.5 eV on average, and was about as often too wide as too narrow.", "r²SCAN+U can choose the wrong magnetic order, or give one to a crystal that really has none."], "caution": "Some of these results are doubtful; see the notes after them.", "values": {"electron_mass_mₑ": 23, "electron_masses_by_direction_mₑ": {"in the ab plane": 35, "along c": 14}, "electron_density_of_states_mass_mₑ": 13, "effective_density_of_conduction_states_at_300_K_per_cm3": 1.2e+21, "distance_to_the_next_conduction_band_of_its_spin_eV": 0.0, "hole_mass_mₑ": 0.68, "hole_masses_by_direction_mₑ": {"in the ab plane": 0.47, "along c": 7.8}, "hole_density_of_states_mass_mₑ": 1.7, "effective_density_of_valence_states_at_300_K_per_cm3": 5.4e+19, "distance_to_the_next_valence_band_of_its_spin_eV": 0.93}, "structure": {"cell": {"a": 7.011, "c": 6.182}, "sites": [["Bi", "2a", 0, 0, 0], ["Fe", "2c", 0, 0.5, 0.25], ["As", "2b", 0, 0, 0.5], ["As", "2d", 0, 0.5, 0.75], ["O", "8i", 0.1908, 0, 0.6696], ["O", "8i", 0.3272, 0, 0.0596]], "relaxed_in": "r²SCAN+U (U = 2.5 eV on Fe)", "starting_structure": "a calculated one from the Alexandria database"}, "ground_state": {"method": "r²SCAN+U", "program": "dft", "energy_above_hull_meV_per_atom": 133, "magnetic_order": "antiferromagnetic"}, "notes_on_the_results": {"notes": ["The gap of these bands, 0.84 eV, is well under HSE06's, 1.62, but HSE06 can overstate the gaps of such compounds, so either may be the nearer.", "The magnetic cell is twice as large as the crystal's primitive cell. That folds the bands, so the next band can be the same one, brought from another wavevector."], "on_the_method": {"known_error": "We have no test on magnets or on bands as narrow as its electrons', whose masses depend strongly on the functional and the U, and whose real carriers often hop as small polarons."}}, "run_times": {"this_property": ["r²SCAN+U single point with band energies, 7 runs (24 atoms, 128 k-points, spin-polarised): from 26 s (bands at 40 k-points) to 3.9 min (bands at 320 k-points) on 16 vCPUs (AMD EPYC), summing to 13 min.", "BoltzTraP2, band interpolation and Boltzmann transport (24 atoms, 12 bands, 688 irreducible k-points): 18 s on 4 vCPUs (Intel Xeon).", "Together these used 3.6 vCPU-hours."]}}